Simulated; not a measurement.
{"formula": "Sr2YAgS4", "space_group": "P2/m", "property": "Bader charges", "method": {"name": "r²SCAN, with Bader's analysis of the density", "program": "our DFT code", "known_error": "In our tests on over 100 crystals, our DFT code's and VASP's mean charges of an element differed by 0.01 e in the median, and by about 0.3 e at most, in perchlorates, where our DFT code's match a calculation with all the electrons."}, "notes": ["Sites are numbered by element in the order of the structure's list, and are given only where an element's atoms differ by 0.05 e or more.", "A Bader charge is not an oxidation state: in a salt it's usually smaller, and in an alloy it also counts how the atoms share the space.", "Our own script averages the atoms' charges, and gives any maximum of the density on a bond between two like atoms of a non-metal or metalloid to those atoms.", "The remaining notes are on the crystal's structure and ground state.", "r²SCAN puts Cu's and Ag's filled d levels too high, so such a compound's gap is typically 0.6 to 1.1 eV too narrow, and can close."], "values": {"mean_charges_e": {"Ag": 0.48, "Sr": 1.51, "Y": 2.05, "S": -1.39}, "charges_of_unlike_sites_e": {"Sr1": 1.54, "Sr2": 1.49, "S1": -1.42, "S2": -1.35}, "mean_basin_volumes_Å3": {"Ag": 20.3, "Sr": 18.4, "Y": 14.8, "S": 30.8}}, "structure": {"cell": {"a": 7.058, "b": 4.121, "c": 7.118, "beta": 109.71}, "sites": [["Ag", "1a", 0, 0, 0], ["Sr", "1e", 0.5, 0.5, 0], ["Sr", "1g", 0.5, 0, 0.5], ["Y", "1f", 0, 0.5, 0.5], ["S", "2m", 0.2318, 0, 0.7334], ["S", "2n", 0.2303, 0.5, 0.2542]], "relaxed_in": "r²SCAN", "starting_structure": "a calculated one from the Alexandria database"}, "ground_state": {"method": "r²SCAN", "program": "our DFT code", "energy_above_hull_meV_per_atom": 80, "magnetic_order": "none"}, "run_times": {"this_property": ["Our DFT code, r²SCAN single point with Bader charges (8 atoms, 224 k-points): 12 s on 4 vCPUs (AMD EPYC)."]}}